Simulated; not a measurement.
{"formula": "RbVF4·2H2O", "space_group": "C2/c", "property": "dielectric response", "method": {"name": "r²SCAN+U (U = 1 eV on V) finite displacements for the vibrations and the Born charges, by forces and Berry phases, and HSE06 perturbation theory for the electronic permittivity, at 0 K, in its magnetic order", "program": "dft", "known_error": "In our tests of this method on magnetic insulators in which HSE06 gave a value, most of them with a U, the electronic permittivity was typically 5% from the measured one (12 crystals, whose mean errors reached 10%), and the static one typically 7% (15, many measured at room temperature, whose mean errors reached 21%), but no tested crystal was molecular or hydrogen-bonded."}, "notes": ["Perturbation theory here doesn't take r²SCAN with spin, so the electronic permittivity is HSE06's, on the same structure.", "Harmonic stretches of bonds to H lie several per cent above the real ones.", "Any group that turns in the real crystal, and would add to the static permittivity, is held here in one orientation.", "The indices and the reflectance, at normal incidence, hold well below the gap and above the vibrations, and the polarisability is by Clausius and Mossotti's relation. A single permittivity is a mean over directions, and the single index and the reflectance follow from the mean electronic permittivity. The principal indices are listed lowest first, and the birefringence is their spread.", "Tensors have x along a and y in the plane of a and b, and a Born tensor is that of the atom at its site's listed position, with a row for each direction of the field. An element's sites are numbered in the structure's order.", "The listed frequencies are harmonic, at Γ and transverse, with each degenerate set given once. Stability away from Γ wasn't calculated.", "The remaining notes are on the crystal's structure and ground state.", "In our tests on five chlorides and bromides, the gap in r²SCAN with a U was up to 1.5 eV too narrow. We have tested no fluoride, whose gap may be several eV too narrow.", "r²SCAN+U can choose the wrong magnetic order, or give one to a crystal that really has none."], "caution": "The crystal's structure or ground state is in some doubt; see the notes after the results.", "values": {"static_permittivity": 5.54, "electronic_permittivity": 2.11, "ionic_permittivity": 3.43, "refractive_index": 1.45, "principal_refractive_indices": [1.442, 1.442, 1.475], "birefringence": 0.033, "reflectance_below_the_gap": 0.034, "electronic_polarisability_Å3_per_formula_unit": 9.09, "static_permittivity_tensor": [[6.06, 0, -0.3], [0, 4.98, 0], [-0.3, 0, 5.57]], "electronic_permittivity_tensor": [[2.17, 0, 0.02], [0, 2.08, 0], [0.02, 0, 2.08]], "born_charges_e": [{"site": "Rb", "mean": 1.23, "tensor": [[1.23, 0, 0.07], [0, 1.32, 0], [0.07, 0, 1.15]]}, {"site": "V", "mean": 3.1, "tensor": [[3.34, -0.15, 0.01], [-0.09, 3.23, 0.14], [0.16, 0.4, 2.72]]}, {"site": "O", "mean": -1.14, "tensor": [[-1.17, -0.23, -0.11], [-0.24, -0.89, 0.22], [0.01, 0.14, -1.36]]}, {"site": "H1", "mean": 0.65, "tensor": [[0.78, 0.34, 0.49], [0.2, 0.49, 0.24], [0.43, 0.33, 0.67]]}, {"site": "H2", "mean": 0.68, "tensor": [[1.04, 0.27, -0.4], [0.42, 0.49, -0.24], [-0.5, -0.2, 0.52]]}, {"site": "F1", "mean": -1.16, "tensor": [[-1.78, -0.09, -0.25], [-0.09, -0.84, 0.05], [-0.31, 0.04, -0.88]]}, {"site": "F2", "mean": -1.19, "tensor": [[-1.16, -0.42, 0.24], [-0.41, -1.52, 0.38], [0.25, 0.42, -0.9]]}], "infrared_active_frequencies_cm-1": [55, 77, 97, 99, 125, 139, 169, 175, 189, 193, 226, 239, 241, 255, 275, 314, 325, 326, 468, 479, 489, 498, 514, 532, 711, 763, 836, 853, 931, 937, 1664, 1680, 3234, 3236, 3259, 3269], "permittivity_that_each_adds": [0.68, 0.29, 0.42, 0.14, 0.0, 0.1, 0.01, 0.03, 0.0, 0.01, 0.22, 0.11, 0.05, 0.01, 0.02, 0.21, 0.26, 0.06, 0.08, 0.19, 0.24, 0.0, 0.02, 0.02, 0.05, 0.02, 0.07, 0.02, 0.0, 0.0, 0.01, 0.0, 0.04, 0.01, 0.03, 0.01], "other_optical_frequencies_cm-1": [35, 64, 69, 89, 104, 115, 121, 136, 190, 212, 225, 274, 283, 299, 317, 408, 418, 422, 429, 526, 527, 716, 756, 861, 885, 904, 905, 1670, 1684, 3231, 3245, 3259, 3322], "highest_polar_longitudinal_frequency_cm-1": 3350}, "structure": {"cell": {"a": 11.961, "b": 6.289, "c": 9.123, "beta": 124.83}, "sites": [["Rb", "4e", 0, 0.2208, 0.25], ["V", "4c", 0.25, 0.25, 0], ["O", "8f", 0.1291, 0.3667, 0.7402], ["H", "8f", 0.0483, 0.2819, 0.6523], ["H", "8f", 0.177, 0.4063, 0.6846], ["F", "8f", 0.0905, 0.1613, 0.9846], ["F", "8f", 0.2388, 0.4733, 0.5787]], "relaxed_in": "r²SCAN+U (U = 1 eV on V)", "starting_structure": "a calculated one from the Materials Project"}, "ground_state": {"method": "r²SCAN+U", "program": "dft", "energy_above_hull_meV_per_atom": 0, "magnetic_order": "ferromagnetic", "kind_of_order_is_decided_in_this_method": false}, "notes_on_the_results": {"notes": ["Of the 3.43 that the ions add to the mean permittivity, 0.68 comes from the vibration at 55 cm⁻¹ (kinetic energy 57% Rb, 20% F and 14% V), 0.42 from that at 97 cm⁻¹ (53% Rb, 27% F and 13% V) and 0.29 from that at 77 cm⁻¹ (41% F, 28% Rb and 22% V). The polar vibrations' mean frequency, weighted by what each adds and taken over inverse squares, is 98 cm⁻¹.", "The lowest optical vibration's kinetic energy is 62% Rb and 31% F, and the highest one's 96% H.", "The structure's symmetry forbids piezoelectricity.", "For comparison, the crystal was relaxed again and calculated wholly in PBEsol, with a U of 2.4 eV on V. Its volume there is 0.1% larger. Its gap on the k-mesh is then 1.94 eV. That gives a mean electronic permittivity of 2.28 and a static one of 6.29, with the lowest vibration at 29 cm⁻¹. That relaxation, and any run in PBEsol with phonons or Berry phases, count in this record's times, but not in its values.", "The remaining notes are on the crystal's structure and ground state.", "The magnetic order is undecided, since the lowest states are too close to rank with confidence."]}, "run_times": {"this_property": ["r²SCAN+U finite-difference Γ-point phonons with their ground state (24 atoms, 60 k-points, spin-polarised): 9.0 min on 16 vCPUs (Intel Xeon).", "r²SCAN+U single point with Berry-phase polarisation, 37 runs (24 atoms, 5×5×5 k-mesh, spin-polarised): 11 to 70 s each on 16 vCPUs, summing to 26 min.", "HSE06 single point (24 atoms, 18 k-points, spin-polarised): 2.7 min on 16 vCPUs (Intel Xeon).", "HSE06 DFPT permittivity and Born charges with their ground state (24 atoms, 18 k-points, further k-points of its own for the field's response, spin-polarised): 2.2 min on 32 vCPUs (Intel Xeon).", "PBEsol+U single point, 4 runs (24 atoms, spin-polarised): from 8 s (18 k-points, light settings) to 19 s (36 k-points) on 4 vCPUs (Intel Xeon), summing to 55 s.", "PBEsol+U search for the lowest filling of the orbitals, 2 runs (24 atoms, 12 k-points, spin-polarised, light settings): 10 s to 1.9 min each on 4 vCPUs (Intel Xeon).", "PBEsol+U relaxation, 3 runs (24 atoms, spin-polarised): from 10 s (36 k-points, 5 steps) to 20 s (36 k-points, 7 steps) on 16 vCPUs (Intel Xeon), summing to 43 s.", "PBEsol+U single point with band energies, 2 runs (24 atoms, 144 k-points, spin-polarised): 11 s (bands at 29 k-points) and 36 s (bands at 87 k-points) on 16 vCPUs (Intel Xeon).", "PBEsol+U DFPT Γ-point phonons, permittivity and Born charges with their ground state (24 atoms, 60 k-points, further k-points of its own for the field's response, spin-polarised): 3.5 min on 16 vCPUs (Intel Xeon).", "Together these used 13 vCPU-hours."]}}